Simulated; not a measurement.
{"formula": "Ca2AgSi2", "space_group": "C2/m", "property": "optical response and colour of a metal", "method": {"name": "r²SCAN", "program": "dft", "known_error": "In our tests on 21 metals, its reflectance near 633 nm missed the measured one by 4 percentage points in the median, but by 19 to 28 in copper, TiN and AuAl₂, and in an earlier test by 38 in VN."}, "notes": ["The spectrum is that of independent particles, without local fields or spin–orbit coupling. The free electrons' damping isn't calculated, but taken as 0.1 eV. The transitions between bands are smeared by 0.1 eV, and their lifetimes, which would smooth peaks and dips, are left out.", "A reflectance is a flat surface's at normal incidence, and the colour is that of its mirror reflection in daylight. They and ε are means over polarisations. The film is free-standing and has that mean ε, and the sunlight is AM1.5G. The sphere is far smaller than the wavelength, and a value for a range is a mean over photon energy.", "r²SCAN puts the filled d bands of Ag too high, so any transitions from them begin too low, in a true metal by some tenths of an eV.", "The lowest plasmon is taken as the first energy at which ε₁ rises through zero with an ε₂ under 2, or under 5 if that zero is sharp. The strongest peak of energy loss can lie far higher. Over 8 eV ε₁ often grazes zero, so the plasmon can be many eV wide, and another zero could have counted. Its energy hasn't been tested against measurement."], "structure": {"cell": {"a": 10.705, "b": 4.433, "c": 10.592, "beta": 118.67}, "sites": [["Ca", "4i", 0.0162, 0, 0.3279], ["Ca", "4i", 0.1898, 0, 0.106], ["Ag", "4i", 0.2692, 0, 0.6495], ["Si", "4i", 0.3744, 0, 0.4398], ["Si", "4i", 0.4862, 0, 0.1067]], "relaxed_in": "r²SCAN", "starting_structure": "a calculated one from the Alexandria database"}, "values": {"unscreened_plasma_energy_of_free_electrons_eV": 3.17, "least_unscreened_plasma_energy_over_polarisations_eV": 2.23, "polarisation_of_plasmon_and_onset": "in the direction in which the crystal conducts best", "lowest_plasmon_eV": 13.39, "interband_onset_eV": null, "reflectance_percent": {"450 nm": 45, "550 nm": 43, "633 nm": 39, "650 nm": 39}, "permittivity_at_633_nm": {"ε1": 7.2, "ε2": 12}, "interband_ε2": {"0.5 eV": 10, "0.75 eV": 9.6, "1 eV": 6.9, "1.25 eV": 11, "1.5 eV": 11, "2 eV": 11, "3 eV": 15, "5 eV": 6.2}, "colour_CIELAB": {"L*": 71, "a*": -1, "b*": -4, "C*": 4}, "sunlight_absorbed_by_an_opaque_piece_percent": 57, "daylight_through_a_10_nm_film_percent": 31, "width_of_hyperbolic_range_eV": 0.05, "absorption_of_a_small_sphere_in_water_um2_per_um3": {"400 to 700 nm": 12, "700 to 1350 nm": 6.8}, "mean_interband_ε2_from_800_to_2500_nm": 9.6}, "ground_state": {"method": "r²SCAN", "program": "dft", "energy_above_hull_meV_per_atom": 12, "magnetic_order": "none"}, "notes_on_the_results": {"notes": ["The free electrons' plasma energy is 3.17 eV (3.8 along b, 3.2 at 9° from a and 2.2 nearly perpendicular to the ab plane). The plasmon is given for light polarised in the direction in which the crystal conducts best. That polarisation's ε₁ first rises through zero at 1.04 eV, but with an ε₂ of 7.4 that is too damped to count as a plasmon. The lowest zero that is sharp, or has little loss, is the plasmon at 13.39 eV.", "Up to 8 eV, the mean ε₂ of the transitions between bands has local peaks of 14 at 1.7 eV and 16 at 2.9 eV. For light polarised in the direction in which the crystal conducts best, the ε₂ of the transitions between bands is already over 1 at 0.3 eV, the lowest energy that is looked at, so no onset is given. A clear window, in which it stays under 1 just above the plasmon, is looked for only where the plasmon lies under 5 eV.", "At 633 nm, by axis, ε is 4.0 + 15i at 17° from a, 7.1 + 6.1i along b and 11 + 14i at 12° from c. Depending on the polarisation, the reflectance runs from 29 to 45%, a contrast of 16 points.", "Between 0.5 and 5 eV, a small sphere of it in water absorbs with its most prominent peak at 0.93 eV, where its cross-section for each volume is 8.2 μm² per μm³ and ε is −3.7 + 7.1i for the polarisation that absorbs most. By 5 eV that cross-section has risen further, to 77. The sphere's plasmon needs ε₁ near −3.5 and a small ε₂.", "From 0.79 eV to 0.84 eV the crystal is hyperbolic: ε₁ is negative for one polarisation and positive for another, and in both larger in size than ε₂. The loss matters least at 0.82 eV, where ε is −8.9 + 7.6i along b and 9.2 + 7.5i at 4° from c. Its lower end is set by the positive ε₁, and just beyond it ε is 8.0 + 8.3i at 3° from c. Its upper end is set by the negative ε₁, and just beyond it ε is −7.3 + 7.4i along b."]}, "run_times": {"this_property": ["r²SCAN single point with independent-particle optics (10 atoms, 288 k-points, 144-point k-mesh for the optics, 131 bands, k·p interpolation between the k-points): 30 s on 16 vCPUs (AMD EPYC)."]}}